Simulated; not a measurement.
{"formula": "Ni3Te4Se2", "space_group": "C2/m", "property": "Bader charges", "method": {"name": "r²SCAN, with Bader's analysis of the density", "program": "our DFT code", "known_error": "In our tests on over 100 crystals, our DFT code's and VASP's mean charges of an element differed by 0.01 e in the median, and by about 0.3 e at most, in perchlorates, where our DFT code's match a calculation with all the electrons."}, "notes": ["A Bader charge is not an oxidation state: in a salt it's usually smaller, and in an alloy it also counts how the atoms share the space.", "Our own script averages the atoms' charges, and gives any maximum of the density on a bond between two like atoms of a non-metal or metalloid to those atoms.", "Electrons between the atoms, as in an electride, count as an atom's unless the density has a maximum there.", "The values leave out spin–orbit coupling."], "structure": {"cell": {"a": 19.159, "b": 3.792, "c": 5.233, "beta": 92.91}, "sites": [["Ni", "2a", 0, 0, 0], ["Ni", "4i", 0.3401, 0, 0.5278], ["Te", "4i", 0.2188, 0, 0.7356], ["Te", "4i", 0.453, 0, 0.2777], ["Se", "4i", 0.117, 0, 0.2132]], "relaxed_in": "r²SCAN", "starting_structure": "a calculated one from the Open Quantum Materials Database"}, "values": {"mean_charges_e": {"Ni": 0.22, "Te": 0.07, "Se": -0.47}, "mean_basin_volumes_Å3": {"Ni": 12.1, "Te": 26.6, "Se": 23.7}}, "ground_state": {"method": "r²SCAN", "program": "our DFT code", "energy_above_hull_meV_per_atom": 27, "magnetic_order": "none"}, "run_times": {"this_property": ["Our DFT code, r²SCAN single point with Bader charges (9 atoms, 480 k-points): 21 s on 16 vCPUs (AMD EPYC)."]}}